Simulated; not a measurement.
{"formula": "BaAg2GeSeS3", "space_group": "P1", "property": "lattice thermal conductivity", "of": {"temperature_K": 600}, "method": {"name": "the phonons' Boltzmann equation with three-phonon, four-phonon and isotope scattering, and wave-like tunnelling between branches, on forces from r²SCAN+rVV10", "program": "The DFT code, phono3py 4.13 and FourPhonon 1.3, with our own scripts for the force constants", "known_error": "In our tests near 300 K, some in PBEsol, crystals that were too anharmonic for this method or had imaginary modes came out at 0.3 to 4 times the measured value."}, "notes": ["Se and S are ordered here on sites with like surroundings, over which a real sample may mix them at random. The conductivity is the ordered model's. Scattering by disorder is left out, so the disordered alloy's may be several times lower, above all where it mixes unlike masses.", "An element's sites are numbered in the order in which the structure lists them.", "Wavevectors q are in the reciprocal axes of the conventional cell.", "The remaining notes are on the crystal's structure and ground state.", "r²SCAN+rVV10 puts Cu's and Ag's filled d levels too high, so such a compound's gap is typically 0.6 to 1.1 eV too narrow, and can close."], "caution": "Some of these results are doubtful; see the notes after them.", "structure": {"cell": {"a": 6.277, "b": 6.322, "c": 6.339, "alpha": 112.53, "beta": 114.52, "gamma": 100.87}, "sites": [["Ag", "1a", 0, 0, 0], ["Ag", "1a", 0.4023, 0.3737, 0.0019], ["Ba", "1a", 0.2057, 0.6828, 0.5144], ["Ge", "1a", 0.6871, 0.1674, 0.4903], ["Se", "1a", 0.0421, 0.5291, 0.8887], ["S", "1a", 0.3405, 0.1977, 0.4896], ["S", "1a", 0.669, 0.1493, 0.1257], ["S", "1a", 0.7282, 0.8301, 0.5014]], "relaxed_in": "r²SCAN+rVV10", "starting_structure": "a calculated one from the Open Quantum Materials Database"}, "values": {"conductivity_W_per_m_K": null}, "ground_state": {"method": "r²SCAN+rVV10", "program": "dft", "energy_above_hull_meV_per_atom": 2, "magnetic_order": "none"}, "notes_on_the_results": {"notes": ["The conductivity isn't settled, since at 600 K the calculated widths of its phonons are on average 23.1% of their frequencies, counting none as over 100%, and we trust this perturbation theory only up to 8%. Without four-phonon scattering, whose calculated rates are unsure once they are so high, the mean width would be 7.9%. The fitted force constants give no imaginary phonon.", "The solution itself came to 0.37 W/(m K), as a mean over directions. That and the figures below may be far off, and count as no values. In our tests, crystals that were too anharmonic mostly came out at 0.4 to 0.9 times their measured conductivities, but CuI at 4 times. The force constants were fitted to the forces in 296 randomly displaced supercells, with Born charges found by perturbation theory with r²SCAN.", "By direction, the solution came to 0.35 W/(m K) along a, 0.36 along b and 0.39 along c, and its principal values are 0.30, 0.32 and 0.50. The lowest lies 4° from the normal to a and c.", "The heat capacity is 1.69 MJ/(m³ K). In displacements as large as classical thermal motion's, the cubic forces are 29% of the harmonic ones. The strongest bonds set that figure, which says little of a loosely held atom. Over all the modes, most of which carry little heat, the phonons' widths are on average 23.1% of their frequencies, and would be 7.9% without four-phonon scattering. Four-phonon collisions make 37% of the scattering of those that carry the heat.", "Half of the heat is carried by phonons below 26 cm⁻¹, and nine tenths below 133, in a spectrum that reaches 405 and whose widest gap runs from 281 to 364. Half is carried by free paths of over 4.1 nm, in modes that hold 0.53% of the heat capacity. Half is carried by phonons that are faster than 1.6 km/s, and half by those that live longer than 2.4 ps. These medians follow whichever modes still carry the heat, so more scattering can raise them.", "By frequency, in steps of 25 cm⁻¹ from zero, the shares of the heat are 48, 17, 12, 8, 5, 3, 2, 1 and 1%, with 5% above 225. By branch, counted from the lowest at each wavevector, the first 6 carry 21, 27, 16, 0, 1 and 3%, and the other 18 together 31%.", "These are the 8 modes with the largest shares of the heat on this mesh of 1,331 wavevectors, each with its number of equivalent wavevectors, its frequency, speed and lifetime, and their joint share: branch 3 at q = (1/11, 0, 0), ×2, 22 cm⁻¹, 3.9 km/s, 6.2 ps, 3.2%; branch 3 at q = (0, 1/11, −1/11), ×2, 23 cm⁻¹, 4.0 km/s, 5.3 ps, 2.9%; branch 3 at q = (1/11, −1/11, 0), ×2, 26 cm⁻¹, 4.0 km/s, 4.8 ps, 2.6%; branch 1 at q = (1/11, 0, 0), ×2, 11 cm⁻¹, 1.9 km/s, 16 ps, 2.0%; branch 2 at q = (0, 0, 1/11), ×2, 12 cm⁻¹, 1.9 km/s, 16 ps, 1.9%; branch 2 at q = (1/11, 0, −1/11), ×2, 12 cm⁻¹, 2.0 km/s, 14 ps, 1.9%; branch 2 at q = (0, 1/11, 0), ×2, 11 cm⁻¹, 2.0 km/s, 13 ps, 1.9%; branch 1 at q = (0, 1/11, −1/11), ×2, 11 cm⁻¹, 1.8 km/s, 16 ps, 1.8%. The modes nearest Γ also stand for the longer waves that the mesh misses, so their shares, and those of the lowest frequencies, depend on the mesh. The four-phonon rates are sampled at random, so the lifetime and share of a mode that is scattered mostly that way can be far off.", "It would be 43% higher without four-phonon scattering, the same with one isotope of each element, and the same by relaxation times. Tunnelling between modes gives 54% of it, or 0.20 W/(m K), which is left out of the shares of the heat above. Our own correction for the longest sound waves, which phono3py's mesh samples poorly, gives 7% of the conductivity. In grains of 100 nm, whose walls scatter every phonon, it is 0.35 W/(m K), or 95% as much. That includes 0.20 W/(m K) of tunnelling, which was calculated again with the walls' scattering added to the modes' widths. Of the heat in those grains, tunnelling aside, half is carried below 28 cm⁻¹ and nine tenths below 136, and the lowest three branches carry 61%. With tunnelling, the conductivity within such a grain is 0.34 W/(m K) along a, 0.34 along b and 0.37 along c. Tunnelling isn't calculated again for the mean values without four-phonon scattering and with one isotope of each element, but is held at 0.20 W/(m K).", "By the fitted force constants, the lowest optical mode at Γ is 43 cm⁻¹, with 48% of its kinetic energy on Ag (36% on Ag2 and 12% on Ag1), 34% on Ba and 12% on Se; and the lowest mode of the waves that double the cell, at q = (1/2, 1/2, 0), is 33 cm⁻¹, with 73% of its kinetic energy on Ag (48% on Ag2 and 25% on Ag1) and 12% on Se. Under 40 cm⁻¹ the fit can be off by tens of cm⁻¹, and can hide a weak instability. A mode can be low because its atoms are heavy, so these shares needn't show which atom is held most loosely.", "At 600 K its phonons are strongly damped. Heat then also shifts their frequencies, which is left out, and can change the value by a third or more.", "A separate calculation of its harmonic spectrum, by frozen waves, found no imaginary mode at its own wavevectors."]}, "run_times": {"this_property": ["Drawing of randomly displaced supercells: 1 s on 4 vCPUs (Intel Xeon).", "r²SCAN+rVV10 single point, 214 runs: from 5 s (40 atoms, 6 k-points) to 21 s (40 atoms, 16 k-points) on 16 vCPUs, summing to 38 min.", "r²SCAN+rVV10 single point, 86 runs (24 atoms): from 14 s (9 k-points) to 23 s (12 k-points) on 4 vCPUs (AMD EPYC), summing to 26 min.", "r²SCAN DFPT permittivity and Born charges with their ground state (8 atoms, 5×5×5 k-mesh, further k-points of its own for the field's response): 56 s on 16 vCPUs (AMD EPYC).", "phono3py and FourPhonon, phonon Boltzmann transport with three-phonon scattering and randomly sampled four-phonon processes, after a fit of force constants to given forces (8 atoms, 1,331 three-phonon q-points): 12 min on 16 vCPUs (Intel Xeon).", "Together these used 15 vCPU-hours."]}}